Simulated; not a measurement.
{"formula": "MnNi9Cu2", "space_group": "P4/mmm", "property": "orbital make-up of the electronic states", "method": {"name": "r²SCAN, with Löwdin's projections of the states", "program": "our DFT code", "known_error": "In our tests on 61 crystals, our DFT code and VASP agreed within 0.05 eV on a centre and 1 point on a share nine times in ten, but another choice of orbitals often changes a share by 10 to 60% of itself, and typically moves a centre by 0.1 eV, or by 0.3 for an early metal's d and 0.7 for a metal's p."}, "notes": ["Our DFT code projects the states on free atoms' orbitals, made orthogonal by Löwdin's method, and our own script averages over energy, so counts and shares are approximate.", "A shell's centre is the mean energy of the middle 80% of its filled states, over all its element's atoms, and its marks are the means around their 10% and 90% points. Its count includes its share of the bonds, so a formally empty shell has one too.", "Energies are from the Fermi level, and states are counted down to −12 eV. A shell may have gaps between its marks, so its centre is a mean and needn't be a level. Weight in a distant band can pull a mark far out, and the centre too.", "Densities of states are of both spins, and are converged to about 5%, except beside narrow peaks and in dips. Those at the Fermi level are averaged over about 0.1 eV, so beside a steep edge they take in its tail.", "The rest of the states lies in shells that aren't named, such as most elements' outer s, or in no orbital, as between the atoms. Most metals' empty p shells aren't projected on, so their neighbours' counts and shares take in part of that weight.", "The remaining notes are on the crystal's structure and ground state.", "r²SCAN can give a metal moments that are too large, or that the real one lacks, and can choose the wrong order."], "structure": {"cell": {"a": 3.514, "c": 10.547}, "sites": [["Mn", "1a", 0, 0, 0], ["Ni", "1c", 0.5, 0.5, 0], ["Ni", "2e", 0, 0.5, 0.5], ["Ni", "2h", 0.5, 0.5, 0.3345], ["Ni", "4i", 0, 0.5, 0.1698], ["Cu", "2g", 0, 0, 0.3357]], "relaxed_in": "r²SCAN", "starting_structure": "a calculated one from the Alexandria database"}, "values": {"filled_shells": {"Mn 3d": {"electrons_per_atom": 5.7, "centre_eV": -2.62, "lower_mark_eV": -4.7, "upper_mark_eV": -0.8}, "Ni 3d": {"electrons_per_atom": 8.8, "centre_eV": -2.03, "lower_mark_eV": -4.1, "upper_mark_eV": -0.6}, "Cu 3d": {"electrons_per_atom": 9.7, "centre_eV": -3.11, "lower_mark_eV": -4.5, "upper_mark_eV": -1.3}}, "states_at_the_fermi_level_per_eV_per_atom": 0.68, "mean_states_per_eV_per_atom_in_ranges_from_the_fermi_level": {"−1.5 to 0 eV": 1.99, "−0.3 to 0 eV": 0.94, "0 to 0.3 eV": 0.66, "0 to 1.5 eV": 0.49}, "shares_at_the_fermi_level_percent": {"Ni 3d": 77, "Cu 3d": 5, "Mn 3d": 3, "the rest": 14}, "states_at_the_fermi_level_per_eV_per_atom_of_its_element": {"Mn 3d": 0.24, "Ni 3d": 0.7, "Cu 3d": 0.22}}, "ground_state": {"method": "r²SCAN", "program": "our DFT code", "energy_above_hull_meV_per_atom": 38, "magnetic_order": "ferromagnetic"}, "notes_on_the_results": {"notes": ["Within 1.5 eV of the Fermi level the density of states, per eV and atom and averaged over about 0.1 eV, is highest (2.94) at −0.90 eV. Within 1.5 eV of the Fermi level it is lowest (0.20) at +1.20 eV."]}, "run_times": {"this_property": ["Our DFT code, r²SCAN single point with density of states (12 atoms, 400 k-points, 2,527-point k-mesh for the density of states, spin-polarised): 1.7 min on 16 vCPUs (Intel Xeon)."]}}